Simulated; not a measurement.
{"formula": "Ag2BiSbSe4", "space_group": "Imma", "property": "relaxed structure and formation energy", "method": {"name": "r²SCAN", "program": "dft", "known_error": "On compounds other than oxides and halides in our tests, it missed measured formation enthalpies by 0.06 eV per atom and volumes by 1.6% on average. Its competing phases and elements may have used any of our builds. Put on one zero, their energies agreed within 0.13 meV per atom in nine of ten, but about one magnetic run in fifty ended in another state."}, "notes": ["A learned potential took the relaxation's first steps, and DFT finished it. No distortion of lower symmetry was looked for, except any that an order of spins or orbitals brings, so the crystal may be unstable against one.", "The values with spin–orbit coupling rest on a further run, with no atom moved. All the others leave it out. In our tests on four compounds of Pb, formation energies lay 0.12 eV per atom below measured enthalpies on average without the coupling, and 0.03 below with it.", "The hull is built from a list of measured and predicted phases of these elements, in the same method. Most of those were relaxed by a learned potential and then loosely by DFT, which in a few left the potential's cell as it was.", "In our tests the cohesive energies of 22 transition metals missed by 0.4 eV per atom on average, and a compound carries its elements' errors in proportion.", "Without spin–orbit coupling, which lowers free atoms of Tl, Pb, Bi and Po, the cohesive energy is too high.", "A label such as Ag1 counts that element's sites, in the structure's order.", "r²SCAN puts Cu's and Ag's filled d levels too high, so such a compound's gap is typically 0.6 to 1.1 eV too narrow, and can close."], "caution": "Some of these results are doubtful; see the notes after them.", "structure": {"cell": {"a": 8.181, "b": 8.224, "c": 11.604}, "sites": [["Ag", "4a", 0, 0, 0], ["Ag", "4c", 0.25, 0.25, 0.25], ["Bi", "4b", 0, 0, 0.5], ["Sb", "4d", 0.25, 0.25, 0.75], ["Se", "8h", 0, 0.0015, 0.246], ["Se", "8i", 0.2419, 0.25, 0.0007]], "relaxed_in": "r²SCAN", "before_relaxation": {"source": "a calculated one from the Alexandria database", "space_group": "Imma", "cell": {"a": 8.227, "b": 8.279, "c": 11.672}, "sites": [["Ag", "4a", 0, 0, 0], ["Ag", "4c", 0.25, 0.25, 0.25], ["Bi", "4b", 0, 0, 0.5], ["Sb", "4d", 0.25, 0.25, 0.75], ["Se", "8h", 0, 0.0015, 0.2458], ["Se", "8i", 0.2414, 0.25, 0.0007]]}}, "values": {"formation_energy_eV_per_atom": -0.264, "energy_above_hull_meV_per_atom": 18, "cohesive_energy_eV_per_atom": 2.85, "band_gap_eV": 0.39, "gap_is_direct": false, "least_direct_gap_eV": 1.18, "density_g_per_cm3": 7.34, "volume_Å3_per_atom": 24.4, "magnetic_order": "none", "formation_energy_with_spin_orbit_eV_per_atom": -0.227, "band_gap_with_spin_orbit_eV": 0.31, "least_direct_gap_with_spin_orbit_eV": 1.03, "dimensions_of_bonding": 3, "is_polar": false, "nearest_neighbours_Å": {"Ag–Se": 2.85, "Sb–Se": 2.91, "Bi–Se": 2.95}, "neighbours": {"Ag1": "6 Se at 2.85 Å [AgSe₆ octahedron]", "Ag2": "6 Se at 2.89 Å [AgSe₆ octahedron]", "Bi": "6 Se at 2.95 Å [BiSe₆ octahedron]", "Sb": "6 Se at 2.91 Å [SbSe₆ octahedron]", "Se1": "3 Ag (1 at 2.85 and 2 at 2.89 Å), 2 Sb at 2.91 Å and 1 Bi at 2.95 Å", "Se2": "3 Ag (2 at 2.85 and 1 at 2.89 Å), 1 Sb at 2.91 Å and 2 Bi at 2.95 Å"}, "lowest_mixture_of_other_formulas": [{"formula": "AgBiSe2", "space_group": "R-3m", "share_of_atoms": 0.5, "formation_energy_eV_per_atom": -0.322, "structure_is_from": "the Materials Project"}, {"formula": "AgSbSe2", "space_group": "C2/c", "share_of_atoms": 0.5, "formation_energy_eV_per_atom": -0.242, "structure_is_by_analogy": true}], "energy_above_that_mixture_meV_per_atom": 18}, "notes_on_the_results": {"notes": ["With a gap as narrow as this crystal's, r²SCAN can put the wrong valley lowest, as it does in Ge.", "Through its 6 Se, Ag1 shares edges with 6 Ag, 2 Bi and 4 Sb, and corners with 6 Bi. Through its 6 Se, Ag2 shares edges with 6 Ag, 4 Bi and 2 Sb, and corners with 6 Sb. Through its 6 Se, Bi shares edges with 6 Ag, 2 Bi and 4 Sb, and corners with 6 Ag. Through its 6 Se, Sb shares edges with 6 Ag, 4 Bi and 2 Sb, and corners with 6 Ag.", "The formation energy is relative to fcc Ag, rhombohedral Bi, rhombohedral Sb and trigonal Se.", "Another structure of this formula, one from the Materials Project in space group I-4m2, lies 31 meV per atom above the crystal.", "No moments survive from a start with parallel spins.", "The band gap is indirect, from a point near k = (0, 0.08, 1) to a point near k = (0.4, 0, 0.4). The least direct gap lies at a point near k = (0.24, 0.5, 0.5). Here k is in the reciprocal axes of the conventional cell."]}, "run_times": {"relaxation_and_ground_state": ["The learned potential PET-MAD, first guess at the structure, which DFT may not use (16 atoms): 12 s on 4 vCPUs (AMD EPYC).", "r²SCAN single point, 4 runs (16 atoms): from 9 s (3×3×3 k-mesh) to 26 s (128 k-points) on 4 vCPUs (AMD EPYC), summing to 81 s.", "r²SCAN relaxation (16 atoms, 48 k-points, 4 steps): 9 s on 16 vCPUs (AMD EPYC).", "r²SCAN single point with band energies, 2 runs (16 atoms, 72 k-points): 17 s (bands at 77 k-points) and 20 s (bands at 65 k-points) on 16 vCPUs (AMD EPYC).", "r²SCAN single point with band energies (16 atoms, 72 k-points, bands at 7 k-points): 18 s on 4 vCPUs (AMD EPYC).", "r²SCAN+SOC single point with band energies (16 atoms, 3×3×3 k-mesh, bands at 12 k-points): 20 s on 16 vCPUs (AMD EPYC).", "Together these used 25 vCPU-minutes."]}}